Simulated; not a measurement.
{"formula": "C8H22Br2Si3", "space_group": "C2/c", "property": "effective masses", "method": {"name": "r²SCAN+rVV10 without spin–orbit coupling or phonons, as the bare bands' conductivity masses, averaged over each edge's carriers at 300 K", "program": "The DFT code and BoltzTraP2 26.3.1"}, "notes": ["A carrier's mass is the harmonic mean over directions.", "The distance to the next band is the least at one k-point, among the states within 0.1 eV of the edge.", "Coordinates of k are in the reciprocal axes of the conventional cell.", "The remaining notes are on the crystal's structure and ground state.", "In a crystal of molecules, the gap in r²SCAN+rVV10 was typically 35 to 45% narrower than by G₀W₀ in our tests."], "caution": "Some of these results are doubtful; see the notes after them.", "values": {"electron_mass_mₑ": 1.5, "electron_masses_by_direction_mₑ": {"along [101]": 0.69, "along b": 1.8, "at 20° from c": 42}, "electron_density_of_states_mass_mₑ": 3.6, "effective_density_of_conduction_states_at_300_K_per_cm3": 1.7e+20, "conduction_bottom_at": "zone-boundary point k = (0.5, 0.5, −0.5)", "distance_to_the_next_conduction_band_eV": 0.13, "hole_mass_mₑ": 7.2, "hole_masses_by_direction_mₑ": {"at 16° from the normal to the bc plane": 2.7, "at 16° from c": 41, "along b": 46}, "hole_density_of_states_mass_mₑ": 8.9, "effective_density_of_valence_states_at_300_K_per_cm3": 6.7e+20, "valence_top_at": "Γ", "distance_to_the_next_valence_band_eV": 0.0}, "structure": {"cell": {"a": 17.153, "b": 7.749, "c": 11.953, "beta": 109.41}, "sites": [["Si", "4e", 0, 0.227, 0.25], ["Si", "8f", 0.1175, 0.0543, 0.272], ["C", "8f", 0.0105, 0.3744, 0.3801], ["C", "8f", 0.0797, 0.1258, 0.6614], ["C", "8f", 0.1602, 0.034, 0.9263], ["C", "8f", 0.2, 0.1803, 0.237], ["H", "8f", 0.01, 0.3075, 0.4599], ["H", "8f", 0.037, 0.4743, 0.1411], ["H", "8f", 0.0314, 0.202, 0.679], ["H", "8f", 0.0542, 0.073, 0.5718], ["H", "8f", 0.1301, 0.213, 0.6628], ["H", "8f", 0.1136, 0.1049, 0.9517], ["H", "8f", 0.1763, 0.2465, 0.1516], ["H", "8f", 0.1846, 0.0694, 0.4907], ["H", "8f", 0.2106, 0.1238, 0.932], ["H", "8f", 0.2257, 0.2775, 0.3055], ["H", "8f", 0.2501, 0.0947, 0.2343], ["Br", "8f", 0.1171, 0.5002, 0.9279]], "relaxed_in": "r²SCAN+rVV10", "starting_structure": "a measured one from the Crystallography Open Database"}, "ground_state": {"method": "r²SCAN+rVV10", "program": "dft", "energy_above_hull_meV_per_atom": 124, "magnetic_order": "none"}, "notes_on_the_results": {"notes": ["The interpolation failed our checks on a uniform k-mesh of 72 points, so these masses are from one of 240, with any finer points near the band edges.", "The remaining notes are on the crystal's structure and ground state.", "Its volume ends 7% smaller than in the measured structure from which it began. The calculation leaves out thermal and zero-point expansion."], "on_the_method": {"known_error": "We have no test on crystals of molecules or on bands as narrow as its holes', whose masses depend strongly on the functional, and whose real carriers often hop as small polarons."}}, "run_times": {"this_property": ["r²SCAN+rVV10 single point with band energies, 14 runs (70 atoms, 15 k-points): from 7 s (bands at 1 k-point) to 92 s (bands at 763 k-points) on 16 vCPUs (AMD EPYC), summing to 11 min.", "BoltzTraP2, band interpolation and Boltzmann transport (70 atoms, 6 bands, 667 irreducible k-points): 12 s on 4 vCPUs (AMD EPYC).", "BoltzTraP2, band interpolation and Boltzmann transport (70 atoms, 6 bands, 2,038 irreducible k-points): 98 s on 32 vCPUs (AMD EPYC).", "Together these used 3.8 vCPU-hours."]}}